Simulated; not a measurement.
{"formula": "Sr2Ge3", "space_group": "Cmcm", "property": "relaxed structure and formation energy", "method": {"name": "r²SCAN", "program": "dft", "known_error": "On alloys and other crystals with few anions or none in our tests, it missed measured formation enthalpies by 0.05 eV per atom and volumes by 1.5% on average. Its competing phases and elements may have used any of our builds. Put on one zero, their energies agreed within 0.13 meV per atom in nine of ten, but about one magnetic run in fifty ended in another state."}, "notes": ["A learned potential took the relaxation's first steps, and DFT finished it. No distortion of lower symmetry was looked for, except any that an order of spins or orbitals brings, so the crystal may be unstable against one.", "The hull is built from a list of measured and predicted phases of these elements, in the same method. Most of those were relaxed by a learned potential and then loosely by DFT, which in a few left the potential's cell as it was.", "The states at the Fermi level are averaged over about 0.1 eV.", "A label such as Sr1 counts that element's sites, in the structure's order.", "The formation energy is relative to fcc Sr (ferromagnetic in r²SCAN, unlike the real metal; the moments lower that metal by about 8 meV per Sr atom) and diamond Ge."], "caution": "Some of these results are doubtful; see the notes after them.", "values": {"formation_energy_eV_per_atom": -0.574, "energy_above_hull_meV_per_atom": 58, "cohesive_energy_eV_per_atom": 3.62, "band_gap_eV": 0.0, "states_at_fermi_level_per_eV_per_atom": 0.43, "unenhanced_sommerfeld_coefficient_mJ_per_K2_per_mol_of_atoms": 1.01, "density_g_per_cm3": 4.8, "volume_Å3_per_atom": 27.19, "magnetic_order": "none", "dimensions_of_bonding": 3, "is_polar": false, "nearest_neighbours_Å": {"Ge–Ge": 2.52, "Sr–Ge": 3.21}, "neighbours": {"Sr1": "12 Ge at 3.41 to 3.73 Å", "Sr2": "7 Ge (4 at 3.21, 2 at 3.24 and 1 at 3.34 Å) and 8 Sr (4 at 4.11, 2 at 4.14 and 2 at 4.15 Å)", "Ge1": "3 Ge (2 at 2.59 and 1 at 2.68 Å) and 6 Sr (2 at 3.24 and 4 at 3.42 Å)", "Ge2": "3 Ge (2 at 2.52 and 1 at 2.68 Å) and 6 Sr (4 at 3.41 and 2 at 3.63 Å)", "Ge3": "2 Ge at 2.59 Å (107° apart) and 7 Sr (4 at 3.21, 1 at 3.34 and 2 at 3.73 Å)"}, "lowest_mixture_of_other_formulas": [{"formula": "SrGe2", "space_group": "P-3m1", "share_of_atoms": 0.6, "formation_energy_eV_per_atom": -0.572, "structure_is_from": "the Materials Project"}, {"formula": "SrGe", "space_group": "Cmcm", "share_of_atoms": 0.4, "formation_energy_eV_per_atom": -0.721, "structure_is_from": "the Materials Project"}], "energy_above_that_mixture_meV_per_atom": 58}, "structure": {"cell": {"a": 4.708, "b": 27.816, "c": 4.153}, "sites": [["Sr", "4c", 0, 0.0736, 0.25], ["Sr", "4c", 0, 0.7977, 0.25], ["Ge", "4c", 0, 0.3779, 0.25], ["Ge", "4c", 0, 0.4742, 0.25], ["Ge", "4c", 0, 0.6776, 0.25]], "relaxed_in": "r²SCAN", "before_relaxation": {"source": "a calculated one from the Alexandria database", "space_group": "Cmcm", "cell": {"a": 4.704, "b": 27.726, "c": 4.241}, "sites": [["Sr", "4c", 0, 0.0738, 0.25], ["Sr", "4c", 0, 0.7978, 0.25], ["Ge", "4c", 0, 0.3786, 0.25], ["Ge", "4c", 0, 0.4743, 0.25], ["Ge", "4c", 0, 0.6772, 0.25]]}}, "notes_on_the_results": {"notes": ["In a separate calculation of its elastic constants at 0 K, a strain lowered the structure's energy, so it came out mechanically unstable. These values are for it undistorted.", "Learned potentials relaxed some other structures of this formula and put them higher, and DFT didn't calculate them. The nearest is in space group P4/mbm, and is estimated to lie about 85 meV per atom higher.", "The relaxed crystal is itself among the listed phases, one from Alexandria.", "No moments survive from a start with parallel spins."]}, "run_times": {"relaxation_and_ground_state": ["The learned potential PET-MAD, first guess at the structure, which DFT may not use (10 atoms): 9 s on 4 vCPUs (Intel Xeon).", "r²SCAN single point (10 atoms, 48 k-points, spin-polarised): 10 s on 4 vCPUs (Intel Xeon 6975P-C).", "r²SCAN single point, 3 runs (10 atoms): from 2 s (120 k-points, light settings) to 3 s (336 k-points) on one H100 GPU, summing to 8 s.", "r²SCAN relaxation (10 atoms, 144 k-points, 7 steps): 41 s on 4 vCPUs (Intel Xeon Platinum 8488C).", "r²SCAN single point with band energies (10 atoms, 168 k-points, bands at 148 k-points): 25 s on 4 vCPUs (Intel Xeon 6975P-C).", "Together these used 5.7 vCPU-minutes and 8 s of an H100."]}}